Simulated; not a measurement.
{"formula": "K5AgO2S", "space_group": "P4/mmm", "property": "relaxed structure and formation energy", "method": {"name": "r²SCAN+rVV10", "program": "dft"}, "notes": ["A learned potential took the relaxation's first steps, and DFT finished it. No distortion of lower symmetry was looked for, except any that an order of spins or orbitals brings, so the crystal may be unstable against one.", "The hull is built from a list of measured and predicted phases of these elements, in the same method. Most of those were relaxed by a learned potential and then loosely by DFT, which in a few left the potential's cell as it was.", "In our tests the cohesive energies of 22 transition metals missed by 0.4 eV per atom on average, and a compound carries its elements' errors in proportion.", "A label such as K1 counts that element's sites, in the structure's order.", "The formation energy is relative to bcc K, fcc Ag, O₂ molecules and orthorhombic S₈.", "Our list of phases has no other structure of this formula, so none was compared.", "r²SCAN+rVV10 puts Cu's and Ag's filled d levels too high, so such a compound's gap is typically 0.6 to 1.1 eV too narrow, and can close."], "structure": {"cell": {"a": 5.166, "c": 9.114}, "sites": [["K", "1a", 0, 0, 0], ["K", "4i", 0, 0.5, 0.2394], ["Ag", "1b", 0, 0, 0.5], ["O", "2g", 0, 0, 0.2803], ["S", "1c", 0.5, 0.5, 0]], "relaxed_in": "r²SCAN+rVV10", "before_relaxation": {"source": "a calculated one from the Open Quantum Materials Database", "space_group": "P4/mmm", "cell": {"a": 5.211, "c": 9.165}, "sites": [["K", "1a", 0, 0, 0], ["K", "4i", 0, 0.5, 0.239], ["Ag", "1b", 0, 0, 0.5], ["O", "2g", 0, 0, 0.2788], ["S", "1c", 0.5, 0.5, 0]]}}, "values": {"formation_energy_eV_per_atom": -1.148, "energy_above_hull_meV_per_atom": 33, "cohesive_energy_eV_per_atom": 2.99, "band_gap_eV": 1.81, "gap_is_direct": false, "least_direct_gap_eV": 1.91, "density_g_per_cm3": 2.51, "volume_Å3_per_atom": 27.03, "magnetic_order": "none", "dimensions_of_bonding": 3, "is_polar": false, "nearest_neighbours_Å": {"Ag–O": 2.0, "K–O": 2.55, "K–S": 3.38}, "neighbours": {"K1": "2 O at 2.55 Å (180° apart), 8 K at 3.38 Å and 4 S at 3.65 Å [KO₂S₄ octahedron, uneven bonds]", "K2": "2 O at 2.61 Å (164° apart), 2 K at 3.38 Å and 2 S at 3.38 Å [KO₂S₂, with angles of 95, 100 and 164°]", "Ag": "2 O at 2.00 Å (180° apart)", "O": "1 Ag at 2.00 Å and 5 K (1 at 2.55 and 4 at 2.61 Å) [OAgK₅ octahedron, angles 82 to 98°]", "S": "12 K (8 at 3.38 and 4 at 3.65 Å) [SK₁₂ cuboctahedron]"}, "shortest_distances_of_other_pairs_Å": {"K–Ag": 3.51}, "lowest_mixture_of_other_formulas": [{"formula": "K2O", "space_group": "Fm-3m", "share_of_atoms": 0.5, "formation_energy_eV_per_atom": -1.214, "structure_is_from": "the Materials Project"}, {"formula": "K2S", "space_group": "Fm-3m", "share_of_atoms": 0.292, "formation_energy_eV_per_atom": -1.27, "structure_is_from": "the Materials Project"}, {"formula": "Ag", "share_of_atoms": 0.111}, {"formula": "K2SO4", "space_group": "Pnma", "share_of_atoms": 0.097, "formation_energy_eV_per_atom": -2.098, "structure_is_from": "the Materials Project"}], "energy_above_that_mixture_meV_per_atom": 33}, "notes_on_the_results": {"notes": ["The relaxed crystal is itself among the listed phases, one from OQMD.", "No moments survive from a start with parallel spins.", "The band gap is indirect, from Z to X. The least direct gap lies at X."], "on_the_method": {"known_error": "On compounds with a large volume per atom in our tests, it missed measured formation enthalpies by 0.06 eV per atom and volumes by 1.7% on average. Its competing phases and elements may have used any of our builds. Put on one zero, their energies agreed within 0.13 meV per atom in nine of ten, but about one magnetic run in fifty ended in another state."}}, "run_times": {"relaxation_and_ground_state": ["The learned potential PET-MAD, first guess at the structure, which DFT may not use (9 atoms): 13 s on 4 vCPUs (Intel Xeon).", "r²SCAN+rVV10 single point, 2 runs (9 atoms): 8 s (36 k-points, spin-polarised) and 15 s (150 k-points) on 4 vCPUs (Intel Xeon).", "r²SCAN+rVV10 relaxation (9 atoms, 36 k-points, 5 steps): 15 s on 4 vCPUs (Intel Xeon Platinum 8259CL).", "r²SCAN+rVV10 single point with band energies, 2 runs (9 atoms, 75 k-points): 12 s (bands at 45 k-points) and 12 s (bands at 19 k-points) on 4 vCPUs (Intel Xeon 6975P-C).", "Together these used 5.0 vCPU-minutes."]}}